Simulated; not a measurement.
{"series": "Guests making the same hops into vacancies of amorphous TiN, in which only the guest changes", "guest": "Ge", "host": "amorphous TiN", "what": "One Ge atom on a site of Ti, hopping into a vacancy of that site's element beside it. A real glass needn't diffuse by vacancies, which can close up, above all when it's warm.", "method": "Plane-wave PAW DFT in our DFT code, in neutral cells at the host's own lattice, with a Gaussian smearing of 0.1 eV and no vibrational terms. r²SCAN relaxed the atoms to about 0.025 eV/Å, and ran climbing-image elastic bands to 0.06, at the one k-point (¼, ¼, ¼) and without the program's default test that a top has only one unstable direction. Its energies are single points with a search for lower electronic states, on a shifted 2×2×2 mesh, with a smooth cutoff centred on 510 eV, and are extrapolated to no smearing. PBEsol and RPBE have the same structures, scaled to the host's volume in that functional, with no relaxation or search of their own, so a very low barrier can come out negative. They start from r²SCAN's state, or for a foreign guest from V to Ni afresh, with a moment on it.", "search": "The learned potential PET-MAD-S 1.6 tried 16 random vacancies, each with up to three of its nearest like atoms. 15 stayed open at both ends of a hop with a barrier, and each took its easiest such hop. r²SCAN ran 8 of them for the host's own atom, and these are among those that it confirmed. So they aren't a fair sample of all its sites, and probably favour that atom over a guest. A guest starts from that atom's band. The potential also relaxed three bowed paths for it, and r²SCAN ran the lowest that went another way, if that was about as low. Other neighbours' hops, and the vacancy's way back round the guest, weren't tried.", "definitions": "The substitution energy is that of exchanging a host atom for the guest, with both elements as reservoirs. It and the binding count from any lower state to which the host relaxed once its atom was put back (host_settled_by_eV). A vacancy's formation energy is against its own element too. The binding is positive where the guest makes the vacancy cheaper to form. The barrier is the path's top over its start. The activation over the host's own atom is the guest's barrier, less that atom's on the same hop and less the binding. An element's reference is its crystal, relaxed in each functional: diamond-type Ge; hexagonal close-packed Ti. A rate is (kT/h) exp(−barrier/kT), with that prefactor assumed, for a guest that is already at the start. It ignores the hop back, and so is no rate of diffusion. Neighbours lie within 0.45 Å of the sum of the two covalent radii. Charges and volumes are Bader's, and are null where the program warned of unstable basins at or beside the guest, and for Be, whose charges proved erratic. Moments are Hirshfeld's, and in a host that is otherwise no magnet a small one on the cell alone may be an artefact. atoms_near lists those within 3.6 Å of the guest, by their x, y and z from it in Å. band is at the one k-point, and gives each image's distance of the guest from its start in Å, and its energy in eV. Of the other bands, an unfinished one was usually stopped as too high, so its top is no saddle, and one to no well ends under 0.05 eV below its top. band's_warnings are the program's own codes. estimated_change_at_a_relaxed_volume_eV comes from the pressures and the bulk modulus, and isn't included in any value.", "lab_check": "This sort of host hasn't been checked. In metallic glasses, changes between guests in the main method's mean activation over the host's own atom missed those in measured activation energies of diffusion by 105% of their size.", "known_errors": "Sites differ, and one guest's barriers in one host scatter by a median 60% of their mean. A missed path leaves a barrier too high. Twice as many bowed paths from another seed moved 48 barriers by a mean of 0.000 eV (0.0% of their mean size). Going from the one k-point to the mesh moved 1309 barriers of voids and vacancies by a mean of 0.05 eV (5% of their mean size), and a 3×3×3 mesh then moved 16 voids' barriers by a mean of 0.02 eV (1% of their mean size). VASP's r²SCAN, on the same structures, differed from 23 barriers by a mean of 0.005 eV (0.5% of their mean size). The test of a top's order left 13 voids' barriers unchanged, 12 of them in metallic glasses. Three more, in trial cells of nitrides, gave no comparison, as the repeat found a lower start. No larger cell was tried.", "the_host": {"cells": "2 periodic cells with no surface, chosen from four or five for a low energy and no strong Bragg peak, though so small a cell can be partly ordered or demixed. Learned potentials quenched them from the melt (PET-MAD-S 1.6 at about 700 and 2000 K/ps), with springs to keep hot anions from pairing. The learned PET-MAD-S 1.6 annealed each briefly and kept whichever of 340 or more local disturbances, swaps of unlike atoms among them, lowered it, and r²SCAN relaxed it to about zero stress. Such a glass can still settle further, and a deposited film can be more porous, less pure or crystalline.", "atoms_in_a_cell": {"N": 60, "Ti": 60}, "in_r²SCAN_without_spin": {"density_g_cm3": 4.77, "one_cell's_rough_bulk_modulus_GPa": 200, "states_at_the_Fermi_level_per_eV_and_atom": 0.4, "mean_Bader_charges_e": {"N": -1.73, "Ti": 1.73}}}, "over_the_hops": {"on_Ti_sites": {"substitution_energy_eV": {"count": 4, "mean": {"r²SCAN": 4.29, "PBEsol": 4.11, "RPBE": 3.95}, "r²SCAN's_range": [3.86, 4.94], "r²SCAN's_standard_error": 0.26, "methods'_agreement_beyond_0.05_eV": {"on_each_member's_sign": {"agree": 4, "disagree": 0}, "on_each_pair's_order": {"agree": 5, "disagree": 1}}}, "activation_over_the_host's_own_atom_eV": {"count": 4, "mean": {"PBEsol": -0.76, "RPBE": -0.62}, "r²SCAN's_range": [-1.46], "r²SCAN's_standard_error": 0.27, "methods'_agreement_beyond_0.05_eV": {"on_each_member's_sign": {"agree": 4, "disagree": 0}, "on_each_pair's_order": {"agree": 6, "disagree": 0}}}}}, "hops": [{"hop": 1, "cell": 1, "between_sites_of": "Ti", "doubts": ["Some of these results are doubtful; see the notes after them."], "substitution_energy_eV": {"r²SCAN": 4.48, "PBEsol": 4.29, "RPBE": 4.1}, "activation_over_the_host's_own_atom_eV": {"r²SCAN": -0.36, "PBEsol": -0.53, "RPBE": -0.41}, "barrier_of_the_host's_own_atom_eV": {"r²SCAN": 0.94, "PBEsol": 0.95, "RPBE": 0.81}, "in_r²SCAN": {"with_no_vacancy": {"distance_from_the_site_Å": 0.4, "neighbours": {"N": {"count": 3, "shortest_Å": 1.92, "mean_Å": 1.98}, "Ti": {"count": 6, "shortest_Å": 2.49, "mean_Å": 2.82}}, "charge_e": 1.16, "volume_Å³": 12.2, "moment_μB": 0.0}, "at_the_start": {"neighbours": {"N": {"count": 3, "shortest_Å": 1.93, "mean_Å": 2.01}, "Ti": {"count": 5, "shortest_Å": 2.51, "mean_Å": 2.81}}, "charge_e": 1.15, "volume_Å³": 13.6, "moment_μB": 0.0}, "at_the_top": {"neighbours": {"N": {"count": 2, "shortest_Å": 1.86, "mean_Å": 2.07}, "Ti": {"count": 4, "shortest_Å": 2.52, "mean_Å": 2.86}}, "charge_e": 0.61, "volume_Å³": 17.4, "moment_μB": 0.0, "atoms_near": "N 1.53 -0.42 -0.97; N -2.15 -0.21 0.71; Ti -1.48 1.52 1.36; Ti 0.24 -2.38 -0.96; N -0.53 -2.47 0.96; N 1.62 -0.66 2.25; N -0.49 2.85 0.22; Ti 2.96 -0.72 0.62; N -1.84 0.90 -2.43; Ti -2.34 -2.23 0.12; Ti 2.59 1.11 -1.71; Ti -3.17 0.49 -0.91; Ti -1.07 -0.89 -3.07; Ti 1.25 -2.54 1.90; N -0.16 1.61 3.03; N -1.51 -2.55 -1.81; N 3.30 1.27 0.52; N 2.40 -2.65 0.27"}, "moving_most_across_the_top": "the guest", "at_the_end": {"neighbours": {"N": {"count": 2, "shortest_Å": 1.93, "mean_Å": 1.98}, "Ti": {"count": 6, "shortest_Å": 2.53, "mean_Å": 2.8}}, "charge_e": 0.12, "volume_Å³": 16.9, "moment_μB": 0.0}, "jump_Å": 3.15, "neighbours_left_behind": 7, "other_atoms_that_moved_over_1_Å": [], "band": [[0.0, 0.0], [0.4, 0.3], [0.9, 0.73], [1.8, 0.31], [2.7, -0.54], [2.9, -0.62], [3.1, -0.59]], "band's_warnings": ["neb_end_point"], "moved_with_spin": false, "rise_in_the_cell's_pressure_from_start_to_top_GPa": 0.36, "estimated_change_at_a_relaxed_volume_eV": {"barrier": -0.02}}, "notes_on_the_results": {"doubts": ["At the start, a host atom lies over 1 Å from its place in the hop of the host's own atom."]}}, {"hop": 2, "cell": 1, "between_sites_of": "Ti", "substitution_energy_eV": {"r²SCAN": 3.87, "PBEsol": 3.78, "RPBE": 3.53}, "activation_over_the_host's_own_atom_eV": {"PBEsol": -0.36, "RPBE": -0.26}, "barrier_of_the_host's_own_atom_eV": {"r²SCAN": 1.05, "PBEsol": 1.15, "RPBE": 0.8}, "vacancy's_formation_energy_with_no_guest_eV": {"r²SCAN": 2.95, "PBEsol": 3.41, "RPBE": 2.58}, "in_r²SCAN": {"with_no_vacancy": {"distance_from_the_site_Å": 0.5, "neighbours": {"N": {"count": 3, "shortest_Å": 2.03, "mean_Å": 2.14}, "Ti": {"count": 8, "shortest_Å": 2.63, "mean_Å": 2.95}}, "charge_e": 0.32, "volume_Å³": 16.5, "moment_μB": 0.0}, "at_the_start": {"neighbours": {"N": {"count": 2, "shortest_Å": 1.96, "mean_Å": 2.0}, "Ti": {"count": 7, "shortest_Å": 2.74, "mean_Å": 2.95}}, "charge_e": 0.38, "volume_Å³": 18.1, "moment_μB": 0.0, "atoms_near": "N 0.64 1.31 -1.31; N -0.78 -1.20 -1.45; N 0.15 -1.87 1.71; Ti 2.01 -1.68 0.77; Ti 2.46 0.37 -1.28; Ti 2.00 1.76 1.20; Ti -0.17 0.29 -2.92; Ti -1.03 -2.84 0.03; Ti -1.15 1.29 2.49; N -2.39 1.65 0.99; Ti 0.81 -2.37 -1.98; N -2.73 -1.53 0.73; N 3.30 -0.13 0.50; Ti -1.75 -1.72 2.38; N 0.99 1.38 3.02; N 1.69 -0.87 -2.99; Ti 1.37 3.17 -1.00"}, "at_the_top": {"neighbours": {"N": {"count": 2, "shortest_Å": 1.89, "mean_Å": 1.93}, "Ti": {"count": 4, "shortest_Å": 2.78, "mean_Å": 3.0}}, "charge_e": 0.93, "volume_Å³": 17.3, "moment_μB": 0.0, "atoms_near": "N 1.72 0.16 -0.75; N -0.82 0.37 -1.74; N -1.82 0.77 1.40; N 0.15 -2.43 -1.22; Ti 0.80 -0.94 -2.49; Ti -0.43 0.38 2.81; Ti 2.73 0.70 1.41; Ti 2.24 2.18 -0.72; Ti -2.81 -0.79 1.55; Ti -2.73 0.03 -1.91; N -1.97 -2.52 0.98; N 0.91 -2.78 1.91; Ti -0.24 1.68 -3.17"}, "moving_most_across_the_top": "the guest", "at_the_end": {"neighbours": {"N": {"count": 3, "shortest_Å": 1.88, "mean_Å": 1.94}, "Ti": {"count": 4, "shortest_Å": 2.56, "mean_Å": 2.95}}, "charge_e": 1.19, "volume_Å³": 13.2, "moment_μB": 0.0}, "jump_Å": 2.38, "neighbours_left_behind": 7, "other_atoms_that_moved_over_1_Å": [], "band": [[0.0, 0.0], [0.4, 0.36], [1.1, 0.77], [1.1, 0.87], [1.3, 1.15], [2.0, 0.76], [2.3, 0.23], [2.4, 0.21]], "moved_with_spin": false, "rise_in_the_cell's_pressure_from_start_to_top_GPa": 0.5, "estimated_change_at_a_relaxed_volume_eV": {"barrier": -0.03}}}, {"hop": 3, "cell": 2, "between_sites_of": "Ti", "substitution_energy_eV": {"r²SCAN": 4.94, "PBEsol": 4.74, "RPBE": 4.58}, "activation_over_the_host's_own_atom_eV": {"r²SCAN": -1.46, "PBEsol": -1.41, "RPBE": -1.28}, "barrier_of_the_host's_own_atom_eV": {"r²SCAN": 2.2, "PBEsol": 2.25, "RPBE": 1.92}, "vacancy's_formation_energy_with_no_guest_eV": {"r²SCAN": 2.98, "PBEsol": 3.53, "RPBE": 2.64}, "in_r²SCAN": {"with_no_vacancy": {"distance_from_the_site_Å": 0.3, "neighbours": {"N": {"count": 5, "shortest_Å": 1.9, "mean_Å": 1.98}, "Ti": {"count": 5, "shortest_Å": 2.67, "mean_Å": 2.99}}, "charge_e": 1.94, "volume_Å³": 8.6, "moment_μB": 0.0}, "at_the_start": {"neighbours": {"N": {"count": 5, "shortest_Å": 1.84, "mean_Å": 1.98}, "Ti": {"count": 4, "shortest_Å": 3.02, "mean_Å": 3.12}}, "charge_e": 2.08, "volume_Å³": 8.4, "moment_μB": 0.0, "atoms_near": "N 1.13 -1.38 0.45; N -0.27 1.16 1.47; N -1.58 -1.04 0.15; N -0.26 0.29 -1.94; N 1.82 1.32 -0.49; Ti 0.40 2.32 -1.90; Ti 0.26 2.96 0.84; N -0.25 -2.54 -1.83; Ti -2.32 -1.33 -1.71; Ti -1.06 -2.93 0.62; Ti 0.45 -1.16 -3.01; Ti 1.56 -2.72 -0.93; Ti -2.12 1.33 2.12; Ti 2.73 -1.48 1.48; Ti 2.96 1.34 1.16; N -1.35 3.19 -0.62; Ti -3.31 -0.97 0.97; Ti 0.93 1.25 3.24"}, "at_the_top": {"neighbours": {"N": {"count": 3, "shortest_Å": 1.77, "mean_Å": 1.78}, "Ti": {"count": 5, "shortest_Å": 2.96, "mean_Å": 3.1}}, "charge_e": 1.95, "volume_Å³": 10.6, "moment_μB": 0.0, "cell's_moment_μB": 0.5}, "moving_most_across_the_top": "the guest", "at_the_end": {"neighbours": {"N": {"count": 5, "shortest_Å": 1.92, "mean_Å": 2.0}, "Ti": {"count": 8, "shortest_Å": 2.88, "mean_Å": 3.07}}, "charge_e": 2.02, "volume_Å³": 8.2, "moment_μB": 0.0, "cell's_moment_μB": 0.6}, "jump_Å": 2.19, "neighbours_left_behind": 5, "other_atoms_that_moved_over_1_Å": [], "band": [[0.0, 0.0], [0.1, 0.25], [0.2, 0.32], [0.3, 0.52], [0.6, 0.77], [1.3, 1.16], [2.0, 0.7], [2.2, 0.65]], "moved_with_spin": false, "rise_in_the_cell's_pressure_from_start_to_top_GPa": 1.23, "estimated_change_at_a_relaxed_volume_eV": {"barrier": -0.02}}}, {"hop": 4, "cell": 2, "between_sites_of": "Ti", "substitution_energy_eV": {"r²SCAN": 3.86, "PBEsol": 3.65, "RPBE": 3.59}, "barrier_of_the_host's_own_atom_eV": {"r²SCAN": 1.16, "PBEsol": 1.21, "RPBE": 1.05}, "vacancy's_formation_energy_with_no_guest_eV": {"r²SCAN": 2.35, "PBEsol": 2.69, "RPBE": 1.91}, "host_settled_by_eV": {"r²SCAN": 0.24}, "in_r²SCAN": {"with_no_vacancy": {"distance_from_the_site_Å": 0.2, "neighbours": {"N": {"count": 3, "shortest_Å": 1.89, "mean_Å": 1.97}, "Ti": {"count": 6, "shortest_Å": 2.7, "mean_Å": 2.92}}, "charge_e": 1.06, "volume_Å³": 14.7, "moment_μB": 0.0}, "at_the_start": {"neighbours": {"N": {"count": 4, "shortest_Å": 1.83, "mean_Å": 1.85}, "Ti": {"count": 6, "shortest_Å": 2.85, "mean_Å": 3.07}}, "charge_e": 2.05, "volume_Å³": 9.2, "moment_μB": 0.0, "cell's_moment_μB": 0.5}, "at_the_top": {"neighbours": {"N": {"count": 4, "shortest_Å": 1.85, "mean_Å": 1.93}, "Ti": {"count": 6, "shortest_Å": 2.78, "mean_Å": 3.03}}, "charge_e": 1.71, "volume_Å³": 11.4, "moment_μB": 0.0}, "moving_most_across_the_top": "N, 2.1 Å from the guest", "at_the_end": {"neighbours": {"N": {"count": 3, "shortest_Å": 1.97, "mean_Å": 2.07}, "Ti": {"count": 5, "shortest_Å": 2.65, "mean_Å": 3.0}}, "charge_e": 0.6, "volume_Å³": 16.7, "moment_μB": 0.0}, "jump_Å": 2.01, "neighbours_left_behind": 8, "other_atoms_that_moved_over_1_Å": [], "band": [[0.0, 0.0], [0.0, 0.13], [0.2, 0.32], [0.3, -0.24], [0.3, -0.41], [0.4, -0.32], [0.9, -0.05], [1.3, -0.23], [1.6, -0.45], [1.9, -0.75], [2.0, -0.83]], "other_bands'_tops_eV": ["0.49"], "moved_with_spin": false, "rise_in_the_cell's_pressure_from_start_to_top_GPa": 0.61, "estimated_change_at_a_relaxed_volume_eV": {"barrier": 0.0}}}], "run_times": ["r²SCAN relaxations and elastic bands in our DFT code, for a hop into a vacancy, 4 runs (119 atoms): 20 to 43 s each on one H200.", "searches for lower electronic states, and single points in r²SCAN, PBEsol and RPBE, in our DFT code, 6 runs (119 to 120 atoms): 33 to 145 s each on one H200.", "a search for paths on the learned potential PET-MAD-S 1.6, 4 runs (119 atoms): 697 to 1,057 s each on 4 vCPUs (AMD EPYC).", "r²SCAN relaxations and elastic bands in our DFT code, for a hop into a vacancy, 4 runs (119 atoms): 28 to 60 s each on one H100.", "searches for lower electronic states, and single points in r²SCAN, PBEsol and RPBE, in our DFT code, 9 runs (119 to 120 atoms): 33 to 158 s each on one H100.", "r²SCAN relaxations in our DFT code, of a guest on the host's site, 4 runs (120 atoms): 852 to 1,384 s each on 8 vCPUs (Intel Xeon).", "r²SCAN relaxation of an element's crystal in our DFT code, 2 runs (2 atoms): 7 to 12 s each on 8 vCPUs (AMD EPYC).", "PBEsol relaxation of an element's crystal in our DFT code, 2 runs (2 atoms): 6 to 8 s each on 8 vCPUs (AMD EPYC).", "RPBE relaxation of an element's crystal in our DFT code, 2 runs (2 atoms): 7 to 8 s each on 8 vCPUs (AMD EPYC)."]}